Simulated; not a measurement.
{"formula": "Pt4Ag3", "space_group": "Cm", "property": "electric field gradients and quadrupole couplings", "method": {"name": "r²SCAN", "program": "dft", "known_error": "These runs use's own PAW data, which differ from the ground state's."}, "notes": ["The gradients are for atoms at rest. Vzz is the tensor's principal value of largest size. A site's number counts its element's sites in the structure's order.", "Spin–orbit coupling is left out, which can move the gradients at and beside Pt. In our tests it moved some heavy elements' by next to nothing, and Bi's in Bi₂Se₃ by over half."], "caution": "Some of these results are doubtful; see the notes after them.", "values": {"sites": {"Pt1": {"Vzz_1e21_V_per_m2": -2.13, "asymmetry": 0.29, "Vzz_axis": "along its bonds to Ag and Pt"}, "Pt2": {"Vzz_1e21_V_per_m2": -4.42, "asymmetry": 0.2, "Vzz_axis": "at 31° to its shortest bond (to Ag)"}, "Pt3": {"Vzz_1e21_V_per_m2": -3.92, "asymmetry": 0.18, "Vzz_axis": "towards a neighbouring Ag"}, "Pt4": {"Vzz_1e21_V_per_m2": -2.92, "asymmetry": 0.72, "Vzz_axis": "along c"}, "Ag1": {"Vzz_1e21_V_per_m2": -1.1, "asymmetry": 0.93}, "Ag2": {"Vzz_1e21_V_per_m2": 1.59, "asymmetry": 0.06}, "Ag3": {"Vzz_1e21_V_per_m2": -1.81, "asymmetry": 0.64}}}, "structure": {"cell": {"a": 8.928, "b": 3.992, "c": 6.34, "beta": 98.31}, "sites": [["Pt", "2a", 0, 0, 0], ["Pt", "2a", 0.1329, 0, 0.4422], ["Pt", "2a", 0.2856, 0, 0.8631], ["Pt", "2a", 0.5712, 0, 0.7294], ["Ag", "2a", 0.425, 0, 0.2929], ["Ag", "2a", 0.7121, 0, 0.1542], ["Ag", "2a", 0.8506, 0, 0.5777]], "relaxed_in": "r²SCAN", "starting_structure": "a calculated one from the Alexandria database"}, "ground_state": {"method": "r²SCAN", "program": "dft", "energy_above_hull_meV_per_atom": 84, "magnetic_order": "none"}, "notes_on_the_results": {"notes": ["By Löwdin's projections in the DFT code, Pt2's d orbitals hold 9.20 electrons, and dxy + dx²−y² − (dxz + dyz)/2 − dz² is −0.12, with z along the axis of Vzz; Pt3's d orbitals hold 9.07 electrons, and dxy + dx²−y² − (dxz + dyz)/2 − dz² is −0.09, with z along the axis of Vzz; Pt4's d orbitals hold 9.06 electrons, and dxy + dx²−y² − (dxz + dyz)/2 − dz² is −0.04, with z along the axis of Vzz. These counts move charge from anions to cations, so they compare only between sites with like neighbours, and to about 0.03 electron. A positive imbalance makes Vzz more positive, but uneven p orbitals, which aren't counted, often outweigh it.", "The gradient at Pt1, Pt2, Pt3 and Pt4 is what is left of large parts that cancel.", "At Ag1, Ag2 and Ag3, a coarser mesh of k-points may change the gradient by up to a quarter, or by 0.04 × 10²¹ V/m² where it is small.", "We haven't compared a gradient at Pt1, Pt2, Pt3 and Pt4 with measurement, so the known error doesn't cover it.", "Where the asymmetry is near 1, Vzz's sign and axis say little."]}, "run_times": {"this_property": ["r²SCAN single point with electric field gradients (7 atoms, 3,750 k-points): 60 s on 16 vCPUs (Intel Xeon).", "r²SCAN single point with electric field gradients on a coarser k-mesh as a check (7 atoms, 1,620 k-points): 2.2 min on 4 vCPUs (Intel Xeon).", "r²SCAN single point (7 atoms, 784 k-points): 2.3 min on 4 vCPUs (Intel Xeon).", "Together these used 34 vCPU-minutes."]}}